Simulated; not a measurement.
{"formula": "ZrTi4Se8", "space_group": "R-3m", "property": "band gap", "method": {"name": "HSE06, without phonons or spin–orbit coupling", "program": "dft", "known_error": "In our tests HSE06 left no gap in two magnets that are measured to have one of about 1 eV or more."}, "notes": ["The calculation keeps the crystal's symmetry, so it could miss a gap that needs orbitals or charges to order, or atoms to pair.", "The remaining notes are on the crystal's structure and ground state.", "Without a U, r²SCAN can turn an insulating sulfide or selenide with moments into a metal, as r²SCAN did GaV₄S₈ in our tests, though most such metals had no gap in HSE06 either."], "caution": "Some of these results are doubtful; see the notes after them.", "structure": {"cell": {"a": 7.283, "c": 18.577}, "sites": [["Zr", "3a", 0, 0, 0], ["Ti", "3b", 0, 0, 0.5], ["Ti", "9d", 0.5, 0, 0.5], ["Se", "6c", 0, 0, 0.2452], ["Se", "18h", 0.1626, 0.8374, 0.5826]], "relaxed_in": "r²SCAN", "starting_structure": "a calculated one from the Alexandria database"}, "values": {"band_gap_eV": 0.0, "sizes_of_the_largest_moments_within_atomic_spheres_μB": {"Ti": 0.72}}, "ground_state": {"method": "r²SCAN", "program": "dft", "energy_above_hull_meV_per_atom": 33, "band_gap_eV": 0.0, "magnetic_order": "ferrimagnetic", "kind_of_order_is_decided_in_this_method": false}, "notes_on_the_results": {"notes": ["It isn't counted as a half-metal in HSE06: the majority spin has a gap of 0.69 eV, but the Fermi level lies at or beyond its lower edge.", "HSE06's state is the lower of two that were found with the d or f orbitals filled differently, by 15 meV per atom.", "HSE06's run for the gap ends with other moments than the ground state's: the net moment per formula unit goes from 1.12 to 1.94 μB.", "The remaining notes are on the crystal's structure and ground state.", "The magnetic order is undecided, since the lowest states are too close to rank with confidence. DFT often gives a metal weak moments that the real one lacks, so this one's may not be real."]}, "run_times": {"this_property": ["HSE06 single point with band energies (13 atoms, 4×4×4 k-mesh, bands at 5 k-points, spin-polarised): 10 min on 16 vCPUs (AMD EPYC).", "PBEsol+U single point, 6 runs (13 atoms, 2×2×2 k-mesh, spin-polarised): 7 to 13 s each on 4 vCPUs (AMD EPYC), summing to 57 s.", "PBEsol+U search for the lowest filling of the orbitals (13 atoms, 2×2×2 k-mesh, spin-polarised, light settings): 2.5 min on 4 vCPUs (AMD EPYC).", "HSE06 single point with band energies (13 atoms, 4×4×4 k-mesh, bands at 5 k-points, spin-polarised): 1.9 min on 32 vCPUs (AMD EPYC).", "Together these used 3.9 vCPU-hours."]}}